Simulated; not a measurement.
{"formula": "Sc3CoRh2", "space_group": "P4/mmm", "property": "optical response and colour of a metal", "method": {"name": "r²SCAN", "program": "dft", "known_error": "In our tests on 21 metals, its reflectance near 633 nm missed the measured one by 4 percentage points in the median, but by 19 to 28 in copper, TiN and AuAl₂, and in an earlier test by 38 in VN."}, "notes": ["The spectrum is that of independent particles, without local fields or spin–orbit coupling. The free electrons' damping isn't calculated, but taken as 0.1 eV. The transitions between bands are smeared by 0.1 eV, and their lifetimes, which would smooth peaks and dips, are left out.", "A reflectance is a flat surface's at normal incidence, and the colour is that of its mirror reflection in daylight. They and ε are means over polarisations. The film is free-standing and has that mean ε, and the sunlight is AM1.5G. The sphere is far smaller than the wavelength, and a value for a range is a mean over photon energy. The dip is the lowest clear local minimum from 390 to 750 nm, and its place is only rough.", "These are the figures of the magnetic order that is given, and can change much with that order. The plasma energy and colour can be far off if the moments are false.", "The lowest plasmon is taken as the first energy at which ε₁ rises through zero with an ε₂ under 2, or under 5 if that zero is sharp. The strongest peak of energy loss can lie far higher. Over 8 eV ε₁ often grazes zero, so the plasmon can be many eV wide, and another zero could have counted. Its energy hasn't been tested against measurement.", "The remaining notes are on the crystal's structure and ground state.", "r²SCAN can give a metal moments that are too large, or that the real one lacks, and can choose the wrong order."], "values": {"unscreened_plasma_energy_of_free_electrons_eV": 3.98, "least_unscreened_plasma_energy_over_polarisations_eV": 3.82, "polarisation_of_plasmon_and_onset": "along c", "lowest_plasmon_eV": 11.6, "interband_onset_eV": null, "reflectance_percent": {"450 nm": 39, "550 nm": 39, "633 nm": 50, "650 nm": 52}, "permittivity_at_633_nm": {"ε1": -2.6, "ε2": 12}, "dip_in_reflectance": {"wavelength_nm": 430, "reflectance_percent": 38}, "interband_ε2": {"0.5 eV": 89, "0.75 eV": 46, "1 eV": 30, "1.25 eV": 25, "1.5 eV": 19, "2 eV": 11, "3 eV": 11, "5 eV": 14}, "plasmonic_quality_−ε1/ε2_at_633_nm": 0.22, "colour_CIELAB": {"L*": 71, "a*": 5, "b*": 3, "C*": 6}, "sunlight_absorbed_by_an_opaque_piece_percent": 44, "daylight_through_a_10_nm_film_percent": 38, "width_of_hyperbolic_range_eV": 0.0, "absorption_of_a_small_sphere_in_water_um2_per_um3": {"400 to 700 nm": 18, "700 to 1350 nm": 6.4}, "mean_interband_ε2_from_800_to_2500_nm": 37}, "structure": {"cell": {"a": 3.184, "c": 9.593}, "sites": [["Sc", "1a", 0, 0, 0], ["Sc", "2g", 0, 0, 0.339], ["Co", "1d", 0.5, 0.5, 0.5], ["Rh", "2h", 0.5, 0.5, 0.168]], "relaxed_in": "r²SCAN", "starting_structure": "a calculated one from the Alexandria database"}, "ground_state": {"method": "r²SCAN", "program": "dft", "energy_above_hull_meV_per_atom": 0, "magnetic_order": "ferromagnetic"}, "notes_on_the_results": {"notes": ["The free electrons' plasma energy is 3.98 eV (3.8 across c and 4.3 along c). The plasmon is given for light polarised along c, where the crystal conducts best. That polarisation's ε₁ first rises through zero at 2.16 eV, but with an ε₂ of 13 that is too damped to count as a plasmon. The lowest zero that is sharp, or has little loss, is the plasmon at 11.60 eV.", "Up to 8 eV, the mean ε₂ of the transitions between bands has a local peak of 18 at 4.5 eV. For light polarised along c, the ε₂ of the transitions between bands is already over 1 at 0.3 eV, the lowest energy that is looked at, so no onset is given. A clear window, in which it stays under 1 just above the plasmon, is looked for only where the plasmon lies under 5 eV.", "At 633 nm, depending on the polarisation, it reflects 48% across c and 53% along c, a contrast of 5 points.", "Between 0.5 and 5 eV, a small sphere of it in water absorbs with its most prominent peak at 2.08 eV, where its cross-section for each volume is 19 μm² per μm³ and ε is −0.13 + 9.5i for the polarisation that absorbs most. By 5 eV that cross-section has risen further, to 38. The sphere's plasmon needs ε₁ near −3.5 and a small ε₂.", "From 4.51 eV to 4.65 eV, ε₁ is negative for one polarisation and positive for another, and that is the widest of several such stretches. But to count as hyperbolic it has to be larger in size than ε₂ in both, and no such range is 0.05 eV wide. Within that stretch it comes nearest at 4.56 eV, where ε is −1.0 + 19i across c and 1.0 + 17i along c."]}, "run_times": {"this_property": ["r²SCAN single point with independent-particle optics (6 atoms, 968 k-points, 484-point k-mesh for the optics, 104 bands, k·p interpolation between the k-points, spin-polarised): 90 s on 4 vCPUs (AMD EPYC)."]}}